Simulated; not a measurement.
{"formula": "Zr4SiN2", "space_group": "Cmcm", "property": "shifts of the vibrations at Γ with pressure", "method": {"name": "harmonic modes at Γ, from force constants by perturbation theory in r²SCAN, in cells with 2% less and more volume, with the shape and atoms relaxed", "program": "The DFT code, with our own scripts for the modes and their slopes", "known_error": "In our only test on a metal, Sb, the slope was nearly twice the measured one, while in 14 insulators without moments, half of 62 measured slopes, all under 10 cm⁻¹ per GPa, were met within 0.4."}, "notes": ["A Grüneisen parameter is −d ln ν/d ln V, and a slope is that times the frequency over the bulk modulus, both at zero pressure and 0 K.", "In our tests, two codes' Grüneisen parameters differed by up to 0.15 for lines above 170 cm⁻¹, and mostly by up to 0.4 for those from 90 to 150, and none under 90 was compared. For a line near 90 cm⁻¹ that pressure softens fast, they were −5.9 and −4.4.", "In our tests on 20 non-magnetic metals in r²SCAN, 1.5 times the k-points along each axis changed the highest line's Grüneisen parameter by 3% or less in 18, and by 10 and 14% in the other two.", "The k-points can move a metal's low modes far: in our tests a denser mesh raised one by half in one metal, and made a large imaginary one real in another."], "caution": "Some of these results are doubtful; see the notes after them.", "structure": {"cell": {"a": 3.429, "b": 10.951, "c": 11.455}, "sites": [["Zr", "4a", 0, 0, 0], ["Zr", "4c", 0, 0.425, 0.25], ["Zr", "8f", 0, 0.2677, 0.6082], ["Si", "4c", 0, 0.1073, 0.25], ["N", "8f", 0, 0.3659, 0.0623]], "relaxed_in": "r²SCAN", "starting_structure": "a calculated one from the Alexandria database"}, "values": {"highest_mode_slope_cm-1_per_GPa": 4.7, "highest_mode_gruneisen_parameter": 1.67, "least_gruneisen_parameter_of_modes_from_50_cm-1": 0.8, "modes": [{"frequency_cm-1": 81, "symmetry": "B1u", "allowed_in": "infrared", "gruneisen_parameter": 1.5, "slope_cm-1_per_GPa": 0.7, "kinetic_energy_and_motion": "Zr 87%"}, {"frequency_cm-1": 106, "symmetry": "Ag", "allowed_in": "Raman", "gruneisen_parameter": 2.0, "slope_cm-1_per_GPa": 1.2, "kinetic_energy_and_motion": "Zr 87%"}, {"frequency_cm-1": 120, "symmetry": "Au", "allowed_in": "neither Raman nor infrared", "gruneisen_parameter": 1.2, "slope_cm-1_per_GPa": 0.8, "kinetic_energy_and_motion": "Zr 94%"}, {"frequency_cm-1": 120, "symmetry": "B1g", "allowed_in": "Raman", "gruneisen_parameter": 0.8, "slope_cm-1_per_GPa": 0.5, "kinetic_energy_and_motion": "Zr 87%"}, {"frequency_cm-1": 125, "symmetry": "B2u", "allowed_in": "infrared", "gruneisen_parameter": 2.1, "slope_cm-1_per_GPa": 1.4, "kinetic_energy_and_motion": "Zr 99%"}, {"frequency_cm-1": 142, "symmetry": "B1u", "allowed_in": "infrared", "gruneisen_parameter": 1.9, "slope_cm-1_per_GPa": 1.5, "kinetic_energy_and_motion": "Zr 95%"}, {"frequency_cm-1": 149, "symmetry": "B3u", "allowed_in": "infrared", "gruneisen_parameter": 2.7, "slope_cm-1_per_GPa": 2.2, "kinetic_energy_and_motion": "Zr 99%"}, {"frequency_cm-1": 153, "symmetry": "Au", "allowed_in": "neither Raman nor infrared", "gruneisen_parameter": 2.5, "slope_cm-1_per_GPa": 2.1, "kinetic_energy_and_motion": "Zr 99%"}, {"frequency_cm-1": 154, "symmetry": "B3g", "allowed_in": "Raman", "gruneisen_parameter": 2.0, "slope_cm-1_per_GPa": 1.7, "kinetic_energy_and_motion": "Zr 98%"}, {"frequency_cm-1": 180, "symmetry": "B2g", "allowed_in": "Raman", "gruneisen_parameter": 1.12, "slope_cm-1_per_GPa": 1.1, "kinetic_energy_and_motion": "Zr 99%"}, {"frequency_cm-1": 180, "symmetry": "B1u", "allowed_in": "infrared", "gruneisen_parameter": 1.94, "slope_cm-1_per_GPa": 1.9, "kinetic_energy_and_motion": "Zr 96%"}, {"frequency_cm-1": 184, "symmetry": "B2u", "allowed_in": "infrared", "gruneisen_parameter": 1.22, "slope_cm-1_per_GPa": 1.2, "kinetic_energy_and_motion": "Zr 96%"}, {"frequency_cm-1": 187, "symmetry": "B3g", "allowed_in": "Raman", "gruneisen_parameter": 1.72, "slope_cm-1_per_GPa": 1.7, "kinetic_energy_and_motion": "Zr 88%"}, {"frequency_cm-1": 190, "symmetry": "B2u", "allowed_in": "infrared", "gruneisen_parameter": 2.0, "slope_cm-1_per_GPa": 2.1, "kinetic_energy_and_motion": "Zr 94%"}, {"frequency_cm-1": 209, "symmetry": "B3g", "allowed_in": "Raman", "gruneisen_parameter": 0.81, "slope_cm-1_per_GPa": 0.9, "kinetic_energy_and_motion": "Zr 75%, Si 19%"}, {"frequency_cm-1": 211, "symmetry": "Ag", "allowed_in": "Raman", "gruneisen_parameter": 1.52, "slope_cm-1_per_GPa": 1.7, "kinetic_energy_and_motion": "Zr 95%"}, {"frequency_cm-1": 219, "symmetry": "B3u", "allowed_in": "infrared", "gruneisen_parameter": 1.22, "slope_cm-1_per_GPa": 1.4, "kinetic_energy_and_motion": "Zr 97%"}, {"frequency_cm-1": 227, "symmetry": "B1g", "allowed_in": "Raman", "gruneisen_parameter": 1.42, "slope_cm-1_per_GPa": 1.7, "kinetic_energy_and_motion": "Zr 100%"}, {"frequency_cm-1": 227, "symmetry": "Ag", "allowed_in": "Raman", "gruneisen_parameter": 1.13, "slope_cm-1_per_GPa": 1.4, "kinetic_energy_and_motion": "Zr 87%"}, {"frequency_cm-1": 245, "symmetry": "B2u", "allowed_in": "infrared", "gruneisen_parameter": 1.66, "slope_cm-1_per_GPa": 2.2, "kinetic_energy_and_motion": "Zr 97%"}, {"frequency_cm-1": 253, "symmetry": "B1u", "allowed_in": "infrared", "gruneisen_parameter": 1.77, "slope_cm-1_per_GPa": 2.4, "kinetic_energy_and_motion": "Zr 99%"}, {"frequency_cm-1": 283, "symmetry": "B3g", "allowed_in": "Raman", "gruneisen_parameter": 1.7, "slope_cm-1_per_GPa": 2.6, "kinetic_energy_and_motion": "Si 68%, Zr 30%"}, {"frequency_cm-1": 293, "symmetry": "B1u", "allowed_in": "infrared", "gruneisen_parameter": 1.68, "slope_cm-1_per_GPa": 2.7, "kinetic_energy_and_motion": "Si 79%, Zr 20%"}, {"frequency_cm-1": 341, "symmetry": "B2u", "allowed_in": "infrared", "gruneisen_parameter": 1.85, "slope_cm-1_per_GPa": 3.4, "kinetic_energy_and_motion": "Si 80%, Zr 19%"}, {"frequency_cm-1": 346, "symmetry": "Ag", "allowed_in": "Raman", "gruneisen_parameter": 1.83, "slope_cm-1_per_GPa": 3.4, "kinetic_energy_and_motion": "Si 72%, Zr 27%"}, {"frequency_cm-1": 366, "symmetry": "B1g", "allowed_in": "Raman", "gruneisen_parameter": 1.65, "slope_cm-1_per_GPa": 3.3, "kinetic_energy_and_motion": "Si 89%"}, {"frequency_cm-1": 366, "symmetry": "B3u", "allowed_in": "infrared", "gruneisen_parameter": 1.63, "slope_cm-1_per_GPa": 3.2, "kinetic_energy_and_motion": "Si 89%"}, {"frequency_cm-1": 425, "symmetry": "Au", "allowed_in": "neither Raman nor infrared", "gruneisen_parameter": 1.92, "slope_cm-1_per_GPa": 4.4, "kinetic_energy_and_motion": "N 93%; stretches Zr–N"}, {"frequency_cm-1": 431, "symmetry": "B3u", "allowed_in": "infrared", "gruneisen_parameter": 1.87, "slope_cm-1_per_GPa": 4.4, "kinetic_energy_and_motion": "N 89%; stretches Zr–N"}, {"frequency_cm-1": 433, "symmetry": "B1u", "allowed_in": "infrared", "gruneisen_parameter": 1.8, "slope_cm-1_per_GPa": 4.2, "kinetic_energy_and_motion": "N 92%; stretches Zr–N"}, {"frequency_cm-1": 434, "symmetry": "B3g", "allowed_in": "Raman", "gruneisen_parameter": 1.82, "slope_cm-1_per_GPa": 4.3, "kinetic_energy_and_motion": "N 97%; stretches Zr–N"}, {"frequency_cm-1": 437, "symmetry": "B2u", "allowed_in": "infrared", "gruneisen_parameter": 1.79, "slope_cm-1_per_GPa": 4.2, "kinetic_energy_and_motion": "N 93%; stretches Zr–N"}, {"frequency_cm-1": 443, "symmetry": "B2g", "allowed_in": "Raman", "gruneisen_parameter": 1.88, "slope_cm-1_per_GPa": 4.5, "kinetic_energy_and_motion": "N 99%; stretches Zr–N"}, {"frequency_cm-1": 446, "symmetry": "B1g", "allowed_in": "Raman", "gruneisen_parameter": 1.84, "slope_cm-1_per_GPa": 4.5, "kinetic_energy_and_motion": "N 98%; stretches Zr–N"}, {"frequency_cm-1": 449, "symmetry": "Ag", "allowed_in": "Raman", "gruneisen_parameter": 1.74, "slope_cm-1_per_GPa": 4.2, "kinetic_energy_and_motion": "N 96%; stretches Zr–N"}, {"frequency_cm-1": 476, "symmetry": "B1u", "allowed_in": "infrared", "gruneisen_parameter": 1.92, "slope_cm-1_per_GPa": 5.0, "kinetic_energy_and_motion": "N 90%; stretches Zr–N"}, {"frequency_cm-1": 494, "symmetry": "B3g", "allowed_in": "Raman", "gruneisen_parameter": 1.79, "slope_cm-1_per_GPa": 4.8, "kinetic_energy_and_motion": "N 92%; stretches Zr–N"}, {"frequency_cm-1": 506, "symmetry": "B2u", "allowed_in": "infrared", "gruneisen_parameter": 1.63, "slope_cm-1_per_GPa": 4.5, "kinetic_energy_and_motion": "N 95%; stretches Zr–N"}, {"frequency_cm-1": 515, "symmetry": "Ag", "allowed_in": "Raman", "gruneisen_parameter": 1.67, "slope_cm-1_per_GPa": 4.7, "kinetic_energy_and_motion": "N 97%; stretches Zr–N"}], "bulk_modulus_GPa": 184, "percent_change_of_axes_for_1_percent_of_volume": {"a": 0.35, "b": 0.35, "c": 0.3}}, "ground_state": {"method": "r²SCAN", "program": "dft", "energy_above_hull_meV_per_atom": 67, "magnetic_order": "none"}, "notes_on_the_results": {"notes": ["If it's really a metal, free electrons largely hide the infrared lines.", "A separate calculation of its harmonic spectrum, by frozen waves, found no imaginary mode at its own wavevectors."]}, "run_times": {"this_property": ["r²SCAN relaxation in a fixed cell, 6 runs (14 atoms, 450 k-points): from 7 s (1 step) to 51 s (4 steps) on 16 vCPUs, summing to 2.3 min.", "r²SCAN DFPT Γ-point phonons with their ground state, 3 runs (14 atoms, 450 k-points): 36 to 51 min each on 16 vCPUs (Intel Xeon), summing to 2.1 h.", "Together these used 34 vCPU-hours."]}}